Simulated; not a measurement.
{"subject": "Segregation of Ni to the coincidence interface of Cu(111) with two sheets of graphene", "series": ["Guests at the coincidence interface of Cu(111) with two sheets of graphene, in which the guest changes", "Ni at the interfaces of Cu (fcc), in which the other material or the faces that meet changes"], "method": "Plane-wave PAW r²SCAN+rVV10, at a cutoff of 480 eV, with no spin–orbit coupling, zero-point energy or entropy. The periodic cell has 136 sites and one guest for every 0.66 nm² of the interface, 8.7 Å from its images. Its size is fixed, and its second interface, whose atoms are held, is 15.5 Å away across the Cu. The learned potential PET-MAD proposed forms at the interface from 23 starts. r²SCAN+rVV10 relaxed 6 of those forms, mostly the likeliest to be lowest. The perfect crystal, in a cell of 108 sites, was searched likewise. The starts had the guest both on sites and in holes, and an atom that it replaces goes to the perfect crystal. A guest beside a vacancy wasn't tried, and a large one may lie lower there. Nor was it tried on the sites of the C or inside that, where it may lie lower. Relaxations ran to 0.015 eV/Å, looser than the program's default, on 6 k-points with a Gaussian smearing of 0.25 eV. Each energy is a single point on 36 k-points, at a smearing of 0.15 eV, with a search for lower electronic states, extrapolated to no smearing. In those the program solves a few k-points and interpolates to the rest, which isn't its default, and the search's trials take a coarser mesh. The other cells' meshes are about as dense. The other methods are such single points on r²SCAN+rVV10's lowest structures, scaled to their own volume of Cu: rev-vdW-DF2 (390 eV, lengths × 1.0138) and RPBE+D4 (390 eV, lengths × 0.998). Neighbours are an element's atoms up to 1.25 times as far as its nearest. A segregation energy is a form's energy less that of the guest's lowest form in the perfect crystal, so a negative one means that the interface binds it. Whether the guest would dissolve or precipitate isn't tested.", "known_errors": "In our tests on 6 cases at interfaces, twice the area moved the lowest segregation energy by 0.04 eV on average (8% of the mean size, and at most 0.11 eV), and the change in the work of separation by 0.07 eV on average (8% of the mean size, and at most 0.18 eV). Harder searches on other potentials found a form over 0.05 eV lower, in the bulk or at the interface, in none of 20 random cases, and on the faces in 4 of 20. None of those tests had a compound wire or SiO2. ", "lab_check": "Too few measurements could be compared to pass or fail our segregation energies at interfaces. Against the only one, a loosely measured enthalpy at Al's interface with Al₂O₃, r²SCAN bound the guest too weakly, by 57% of the measured size.", "clean_interface": {"method": "r²SCAN+rVV10", "surface_cells_of_wire_and_partner": [12, 13], "angle_between_their_shortest_lattice_vectors_deg": 16.1, "wire_strain_percent": 0, "partner_principal_strains_percent": [-1.5, -1.5], "wire_thickness_A": 15.5, "partner_thickness_A": 6.6, "wire_atoms_in_a_full_layer": 12, "wire_atoms_added_at_the_interface": 0, "wires_outer_layers": [{"atoms": 12, "spacing_from_the_partners_first_layer_A": 3.26}], "pairs_across_the_interface": {"Cu-C": {"shortest_A": 3.28}}, "work_of_separation_J_m2": 0.49, "work_of_parting_one_layer_within_the_wire_J_m2": 3.25, "found_by": "learned potentials' searches over translations and the number of the wire's atoms, with the lowest forms relaxed in r²SCAN+rVV10. The orientation and termination were chosen, and the interface was kept sharp."}, "in_the_perfect_crystal": [{"form": "in place of Cu", "r²SCAN+rVV10": {"site_without_the_guest": {"neighbours": "12 Cu at a mean 2.52 Å", "Voronoi_volume_A3": 11.3}, "guest_to_neighbours_A": {"Cu": [2.5, 2.5, 2.5, 2.5, 2.5, 2.5, 2.5, 2.5, 2.5, 2.5, 2.5, 2.5]}, "guest_Voronoi_volume_A3": 11.1, "largest_move_of_the_host_A": 0.01, "guest_Bader_charge_e": -0.08}}], "at_the_interface": [{"form": "in place of Cu, 3.7 Å from the plane", "such_places_per_nm2": 4.56, "r²SCAN+rVV10": {"site_without_the_guest": {"neighbours": "12 Cu at a mean 2.51 Å", "Voronoi_volume_A3": 11.2}, "guest_to_neighbours_A": {"Cu": [2.47, 2.48, 2.48, 2.5, 2.51, 2.51, 2.51, 2.51, 2.51, 2.51, 2.51, 2.51]}, "guest_Voronoi_volume_A3": 11.0, "largest_move_of_the_host_A": 0.02, "guest_Bader_charge_e": -0.06, "segregation_energy_eV": 0.02}}, {"form": "in place of Cu, 3.7 Å from the plane (the tightest site)", "such_places_per_nm2": 4.56, "r²SCAN+rVV10": {"site_without_the_guest": {"neighbours": "12 Cu at a mean 2.51 Å", "Voronoi_volume_A3": 11.2}, "guest_to_neighbours_A": {"Cu": [2.47, 2.48, 2.48, 2.5, 2.5, 2.5, 2.51, 2.51, 2.51, 2.51, 2.51, 2.51]}, "guest_Voronoi_volume_A3": 11.0, "largest_move_of_the_host_A": 0.06, "guest_Bader_charge_e": -0.06, "segregation_energy_eV": 0.02}}, {"form": "in place of Cu, 3.7 Å from the plane", "such_places_per_nm2": 4.56, "r²SCAN+rVV10": {"site_without_the_guest": {"neighbours": "12 Cu at a mean 2.51 Å", "Voronoi_volume_A3": 11.2}, "guest_to_neighbours_A": {"Cu": [2.48, 2.48, 2.48, 2.5, 2.5, 2.5, 2.51, 2.51, 2.51, 2.51, 2.51, 2.51]}, "guest_Voronoi_volume_A3": 11.0, "largest_move_of_the_host_A": 0.04, "guest_Bader_charge_e": -0.06, "segregation_energy_eV": 0.02}}, {"form": "in place of Cu, 3.7 Å from the plane", "such_places_per_nm2": 4.56, "r²SCAN+rVV10": {"site_without_the_guest": {"neighbours": "12 Cu at a mean 2.51 Å", "Voronoi_volume_A3": 11.2}, "guest_to_neighbours_A": {"Cu": [2.47, 2.48, 2.48, 2.5, 2.5, 2.5, 2.51, 2.51, 2.51, 2.51, 2.51, 2.51]}, "guest_Voronoi_volume_A3": 11.0, "largest_move_of_the_host_A": 0.06, "guest_Bader_charge_e": -0.06, "segregation_energy_eV": 0.02}}, {"form": "in place of Cu, 1.6 Å from the plane (the roomiest site)", "such_places_per_nm2": 4.56, "r²SCAN+rVV10": {"site_without_the_guest": {"neighbours": "9 Cu at a mean 2.51 Å and 8 C at a mean 3.72 Å", "Voronoi_volume_A3": 14.2}, "guest_to_neighbours_A": {"Cu": [2.45, 2.45, 2.45, 2.5, 2.5, 2.5, 2.5, 2.5, 2.5], "C": [3.33, 3.47, 3.63, 3.76, 3.87, 4.0, 4.0, 4.11]}, "guest_Voronoi_volume_A3": 13.8, "largest_move_of_the_host_A": 0.02, "guest_Bader_charge_e": -0.09, "segregation_energy_eV": 0.2}}, {"form": "in place of Cu, 1.6 Å from the plane", "such_places_per_nm2": 4.56, "r²SCAN+rVV10": {"site_without_the_guest": {"neighbours": "9 Cu at a mean 2.51 Å and 8 C at a mean 3.72 Å", "Voronoi_volume_A3": 14.2}, "guest_to_neighbours_A": {"Cu": [2.45, 2.45, 2.45, 2.5, 2.5, 2.5, 2.5, 2.5, 2.5], "C": [3.35, 3.46, 3.63, 3.8, 3.83, 3.98, 3.99, 4.08]}, "guest_Voronoi_volume_A3": 13.8, "largest_move_of_the_host_A": 0.11, "guest_Bader_charge_e": -0.09, "segregation_energy_eV": 0.2}}], "lowest_form": {"segregation_energy_eV": {"r²SCAN+rVV10": 0.02, "rev-vdW-DF2": 0.01, "RPBE+D4": 0.03}, "agreement": "In r²SCAN+rVV10, rev-vdW-DF2 and RPBE+D4 the value is within 0.05 eV of zero."}, "cohesion": {"method": "The cell is parted between its two materials by 13 Å of vacuum, with a dipole correction, and relaxed. The change in the work of separation is the guest's energy on the faces less that in its lowest form at the interface (Rice and Wang's measure), so a positive one strengthens it and a negative one embrittles it. This is ideal brittle parting, with no plasticity, and it matters only as far as the guest gathers there. r²SCAN+rVV10 relaxed 3 of the potential's forms on the faces. The two materials stay joined at the cell's second interface.", "lab_check": "This sort missed its lab check, of the sign of a guest's effect on adhesion. With the guest in the lowest form that counted on either face, r²SCAN (in some cases r²SCAN+rVV10) had the right sign in 12 of 13 cases where it lowers a measured adhesion, and in 6 of 11 where it raises one (3 of 11 before we found values on oxides' faces unsound, and stopped counting them). With the guest kept on the wire's face those were 9 of 13 and 9 of 11. Most of the measurements are loose, and a bare face can be far more reactive than a real one.", "with_the_guest_on_the_face_of_the_wire": {"form": "in place of Cu, 2.0 Å beneath the outermost plane of the face of Cu", "r²SCAN+rVV10": {"site_without_the_guest": {"neighbours": "12 Cu at a mean 2.51 Å", "Voronoi_volume_A3": 11.2}, "guest_to_neighbours_A": {"Cu": [2.48, 2.48, 2.48, 2.5, 2.51, 2.51, 2.51, 2.51, 2.51, 2.51, 2.51, 2.51]}, "guest_Voronoi_volume_A3": 11.0, "largest_move_of_the_host_A": 0.06, "guest_Bader_charge_e": -0.06, "change_in_work_function_eV": -0.01, "segregation_energy_eV": 0.03}, "change_in_work_of_separation_eV_per_guest": {"r²SCAN+rVV10": 0.01, "rev-vdW-DF2": 0.01, "RPBE+D4": 0.0}, "at_this_coverage": {"r²SCAN+rVV10": {"J_m2": 0.0, "percent_of_the_clean_work": 0.5}}, "agreement": "In r²SCAN+rVV10, rev-vdW-DF2 and RPBE+D4 the value is within 0.05 eV of zero."}, "with_the_guest_on_the_face_of_the_other_material": {"form": "added, 1.6 Å beyond the outermost plane of the face of C", "r²SCAN+rVV10": {"guest_to_neighbours_A": {"C": [2.1, 2.1, 2.1, 2.1, 2.1, 2.1]}, "largest_move_of_the_host_A": 0.14, "guest_Bader_charge_e": 0.46, "change_in_work_function_eV": -0.74, "segregation_energy_eV": 3.74}, "change_in_work_of_separation_eV_per_guest": {"r²SCAN+rVV10": 3.72, "rev-vdW-DF2": 3.34, "RPBE+D4": 4.05}, "at_this_coverage": {"r²SCAN+rVV10": {"J_m2": 0.9, "percent_of_the_clean_work": 184.7}}, "agreement": "The methods agree on the sign. In r²SCAN+rVV10, rev-vdW-DF2 and RPBE+D4 it raises the work of this parting, which isn't the easiest. They span 0.71 eV, or 18% of the largest."}}, "structure": {"about": "The lowest form at the interface, relaxed in r²SCAN+rVV10, in Å, from the guest outwards. The interface is normal to z.", "cell": [[7.552, 4.36, 0.0], [-7.552, 4.36, 0.0], [0.0, 0.0, 22.1]], "atoms": "Ni 0.00 0.00 0.00; Cu 1.25 -0.72 2.01; Cu 0.00 1.45 2.01; Cu -1.26 -0.73 2.01; Cu 1.25 0.72 -2.04; Cu -1.26 0.72 -2.04; Cu 0.00 -1.45 -2.05; Cu -1.25 2.17 -0.01; Cu 1.25 -2.17 -0.01; Cu 1.25 2.17 -0.01; Cu 2.51 0.00 -0.01; Cu -1.25 -2.17 -0.01; Cu -2.51 0.00 -0.01; Cu 0.00 -2.91 2.02; Cu 2.52 1.45 2.02; Cu -2.52 1.45 2.02; Cu 0.00 2.91 -2.05; Cu 2.52 -1.46 -2.05; Cu -2.52 -1.46 -2.06; Cu -1.26 3.63 2.02; Cu 2.51 -2.90 2.02; Cu 3.77 -0.73 2.02; Cu 1.26 3.63 2.02; Cu -3.78 -0.73 2.02; Cu 0.00 1.45 -4.10; Cu 1.25 -0.73 -4.10; Cu 2.51 2.90 -2.05; Cu 3.77 0.72 -2.05; Cu -1.26 -0.73 -4.10; Cu -2.52 2.90 -2.05; Cu 1.26 -3.63 -2.05; Cu 0.00 4.36 -0.01; Cu 3.78 -2.18 -0.01; Cu -3.78 -2.18 -0.01; Cu -3.78 0.72 -2.05; Cu 2.51 1.45 -4.10; Cu -2.52 1.45 -4.10; Cu 0.00 -2.91 -4.10; Cu 5.03 0.00 -0.01; Cu -5.04 0.00 -0.01; C -0.12 0.39 5.28; C 0.85 -0.62 5.28; C -1.47 0.05 5.28; C 0.27 1.73 5.28; Cu 5.03 1.45 2.02; Cu 1.25 3.63 -4.11; Cu 3.77 -0.73 -4.11; Cu -3.78 -0.73 -4.11; C 0.46 -1.96 5.29; C 2.21 -0.28 5.28; C -1.86 -1.29 5.29; C -0.89 -2.29 5.30; C 1.62 2.07 5.28; C -2.44 1.06 5.28; C 2.59 1.06 5.28; C -0.70 2.74 5.29; Cu 0.00 0.00 -6.16; C -2.05 2.40 5.29; C 1.43 -2.97 5.29; C 3.17 -1.29 5.29; C -3.22 -1.62 5.29; C 2.79 -2.63 5.28; C -3.80 0.72 5.28; Cu 1.25 2.18 -6.16; Cu 2.51 0.00 -6.16; Cu -1.26 2.18 -6.16; Cu 1.26 -2.18 -6.16; Cu 5.03 1.45 -4.11; Cu -2.52 0.00 -6.16; Cu -1.26 -2.18 -6.16; Cu 6.29 0.73 -2.05; Cu -5.04 1.45 -4.11; C -0.31 4.08 5.30; C 3.95 1.40 5.29; C -4.18 -0.62 5.28; C 4.53 -0.95 5.29; C 4.92 0.39 5.30; Cu 3.77 2.18 -6.16; Cu -3.78 2.18 -6.16; Cu 6.29 -0.73 -4.11; C -5.54 -0.95 5.29; Cu 5.03 0.00 -6.16; Cu -5.04 0.00 -6.16; C 6.27 0.72 5.30; Cu 1.25 0.72 -8.20; Cu -1.27 0.72 -8.21; Cu -0.01 -1.46 -8.21; C -6.51 0.05 5.29; C -0.10 0.39 8.59; C -0.49 -0.95 8.59; Cu 2.51 -1.46 -8.21; Cu -0.01 2.90 -8.21; C 1.25 0.72 8.59; Cu -2.53 -1.46 -8.21; C -1.07 1.39 8.59; C 0.48 -1.96 8.60; C 2.22 -0.28 8.59; C -1.85 -1.29 8.60; C 1.83 -1.63 8.59; C 1.64 2.06 8.59; C -2.43 1.06 8.60; C -0.68 2.74 8.60; C -2.82 -0.28 8.60; Cu 2.51 2.90 -8.21; Cu 3.77 0.72 -8.21; Cu -2.52 2.90 -8.21; Cu 1.25 -3.64 -8.21; Cu -3.78 0.72 -8.21; C 0.67 3.07 8.59; C 0.09 -3.30 8.60; C -2.23 -2.63 8.60; C 3.57 0.05 8.59; C 2.99 2.40 8.59; C 2.80 -2.63 8.60; C -3.40 2.06 8.60; C 3.96 1.39 8.60; C -4.17 -0.62 8.60; Cu 7.55 0.00 -6.16; C 4.54 -0.96 8.60; C -5.14 0.39 8.60; Cu -0.01 1.45 -10.24; Cu 1.25 -0.73 -10.24; Cu -1.27 -0.73 -10.24; Cu 6.29 0.72 -8.21; C 5.90 -0.62 8.60; Cu 2.51 1.45 -10.24; Cu -2.52 1.45 -10.24; Cu -0.01 -2.91 -10.24; C 6.29 0.72 8.60; C -6.49 0.05 8.60; Cu 1.25 3.63 -10.24; Cu 3.77 -0.73 -10.24; Cu -1.27 3.63 -10.24; Cu -3.79 -0.73 -10.24; Cu 5.03 1.45 -10.24; Cu -5.04 1.45 -10.24"}, "run_times": ["r²SCAN+rVV10 stresses of the perfect crystal, for its lattice, in the DFT code (1 atoms): 5 s on 16 vCPUs (AMD EPYC).", "relaxations with the learned potential PET-MAD, which propose the guest's sites, 3 runs (108 to 136 atoms): 114 to 135 s each on 16 vCPUs (AMD EPYC, Intel Xeon).", "r²SCAN+rVV10 relaxation, 13 runs (108 to 136 atoms): 179 to 3,483 s each on 8 vCPUs (AMD EPYC, Intel Xeon).", "r²SCAN+rVV10 single point, with a search for lower electronic states, in the DFT code, 2 runs (108 to 136 atoms): 686 to 977 s each on 16 vCPUs (AMD EPYC, Intel Xeon).", "r²SCAN+rVV10 single point, with a search for lower electronic states, in the DFT code, 9 runs (108 to 137 atoms): 28 to 56 s each on one H100.", "rev-vdW-DF2 stresses of the perfect crystal, for its lattice, in the DFT code (1 atoms): 6 s on 16 vCPUs (AMD EPYC).", "rev-vdW-DF2 single point, with a search for lower electronic states, in the DFT code, 2 runs (108 atoms): 363 to 650 s each on 8 vCPUs (Intel Xeon).", "RPBE+D4 stresses of the perfect crystal, for its lattice, in the DFT code (1 atoms): 6 s on 16 vCPUs (AMD EPYC).", "RPBE+D4 single point, with a search for lower electronic states, in the DFT code, 2 runs (108 atoms): 469 to 1,187 s each on 8 vCPUs (Intel Xeon).", "r²SCAN+rVV10 relaxation, in which at least one calculation stopped for want of memory: 2,291 s on 8 vCPUs (Intel Xeon).", "r²SCAN+rVV10 relaxation, 4 runs (136 to 137 atoms): 18 to 54 s each on one H100.", "rev-vdW-DF2 single point, with a search for lower electronic states, in the DFT code, 3 runs (136 to 137 atoms): 23 to 41 s each on one H100.", "rev-vdW-DF2 single point, with a search for lower electronic states, in the DFT code (136 atoms): 389 s on 16 vCPUs (AMD EPYC).", "RPBE+D4 single point, with a search for lower electronic states, in the DFT code, 3 runs (136 to 137 atoms): 27 to 63 s each on one H100.", "RPBE+D4 single point, with a search for lower electronic states, in the DFT code (136 atoms): 312 s on 16 vCPUs (Intel Xeon).", "r²SCAN+rVV10 single point, with a search for lower electronic states, in the DFT code (136 atoms): 46 s on one H200.", "rev-vdW-DF2 single point, with a search for lower electronic states, in the DFT code (136 atoms): 26 s on one H200.", "RPBE+D4 single point, with a search for lower electronic states, in the DFT code (136 atoms): 23 s on one H200."]}